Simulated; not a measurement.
{"material": "amorphous SiO₂/largely crystalline HfO₂ with an oxide layer of Ce, at 10.9×10¹⁴ cations/cm²", "family": "thinner and thicker dipole layers between amorphous silica and largely crystalline hafnia", "design": {"dopant": "Ce", "codopant": null, "share": 50, "cations": 12}, "added_cations_1e14_per_cm2": {"Ce": 10.88}, "method": "Learned potentials made this structure. NEP89 quenched the two films, and PET-MAD relaxed them, and then, with every mass set to 25 u, melted the middle of the stack at 5000 K, held it at 3200 K for 4.5 ps, cooled it to 1400 K in 9 ps and then to 100 K, and relaxed it. r²SCAN at 500 eV (PAW, Γ point, dipole correction) then relaxed it for up to 12 steps, towards 0.12 eV/Å. Atoms tagged 0 stayed where the potentials put them, and those tagged 2 moved as one body. The undoped stacks' and crystalline oxides' values were calculated beforehand in the DFT code, with the same PAW files. A threshold shift is the vacuum step of a blank, which is the same stack with a layer of HfO₂, less this stack's. The blank's layer has as many cations as this one. What HSE06 adds to the blank is taken from a blank with eight. No cell was tested for whether bonds still join the silica to the hafnia.", "check_against_measurements": "At this dose the method failed its check. With La, Al and Y, mean shifts from the blank were 0.37 V off, where predicting no shift gives 0.29, though the three came out in the measured order. From the stack with no layer, which wasn't the check's zero, they were 0.20 V off. The measured values were interpolated or scaled from other doses, and the other elements and quantities are unchecked at this one. No measured shift was compared for Ce.", "limits": "There is no silicon channel, gate metal or fixed charge, and the layer was put at the interface by hand. The potentials have no explicit long-range electrostatics. PET-MAD's energies favour large dipoles more than r²SCAN's do, so it probably exaggerates differences between layers. The slab's free faces can set its gap. The melt's height is fixed by an assumed volume for each oxide, which the added thickness mostly repeats.", "note": "This is one small glass. Its step scatters from glass to glass by 0.6 to 1.2 V, depending on the layer, so only the mean of many is a prediction. A state's shares are as the DFT code divides it among the atoms, and another division would give other shares.", "zero_of_the_shifts": "The blank only adds HfO₂ to HfO₂, which should shift nothing, yet its vacuum step lies 0.41 ± 0.05 V from that of the stack with no layer, for an unknown cause. So the zero of these shifts is unsure by about that much, and those from the blank were mostly more negative than the measured ones.", "threshold_shift_of_all_cells_V": {"mean": -0.742, "standard_error": 0.063, "cells": 125, "mean_from_the_stack_with_no_layer": -0.341}, "r2SCAN": {"vacuum_step_hafnia_less_silica_eV": -0.193, "slab_gap_eV": 0.639, "highest_filled_state_shares": {"O": 0.96, "Si": 0.0, "Hf": 0.04, "Ce": 0.0}, "lowest_empty_state_shares": {"O": 0.03, "Si": 0.0, "Hf": 0.0, "Ce": 0.97}, "threshold_shift_V": -1.043, "largest_force_left_eV_per_angstrom": 0.142, "dopants": {"Ce": {"effective_coordination_number": 4.8, "oxygen_bond_angstrom": 2.222, "share_of_its_oxygens_on_Si": 0.35, "share_of_its_oxygens_on_Hf": 0.51}}, "Si_O_Si_bridges": 40, "oxygens_on_one_Si": 16, "O_O_bonds": 0}, "structure_from_the_learned_potentials": {"cell_angstrom": [10.5, 10.5, 31.0], "elements": "O Si O O Si Si O O O O O Si O Si O Si O O Si O O O O Si Si O Si O Si O Si O O O Si Si O O Si O O O Si O Si O Si Si Si O O O Si Si O O O Si O O O O O O O Si O O O O O O O O O Hf Hf O O O O O O O O Hf O O O O O O O Hf O O O O O O Hf Hf O O O O Hf O Hf Hf O O O Hf Hf O O O O Hf O O O Hf O Hf O O O Hf Hf Hf O Hf O Hf O Hf Hf Hf Hf O O Hf O Ce O O O O Ce Ce Ce O O O Ce O Ce O O Ce O O O Ce O O O O Ce Ce Ce Ce O O O O O O", "tags": "100000110010011000101101101111001010101110010001001100001110001000001010212211122222122112221212211112211111122111121221112122222222221111221111111111111111111111111111111111111111", "positions_angstrom": [[8.443, 9.57, 9.731], [5.124, 1.172, 6.31], [5.323, 3.706, 8.648], [8.865, 1.651, 6.012], [7.66, 2.62, 6.531], [10.136, 1.412, 6.982], [6.806, 0.401, 15.326], [3.56, 0.258, 10.556], [8.237, 4.099, 6.279], [4.528, 6.225, 8.654], [7.812, 6.156, 11.189], [8.641, 9.618, 8.139], [7.549, 8.554, 5.288], [1.535, 7.684, 17.898], [3.584, 2.519, 11.808], [0.167, 6.698, 8.674], [8.772, 8.165, 7.437], [3.753, 8.69, 9.114], [2.776, 9.917, 9.438], [9.89, 0.076, 7.861], [9.163, 3.853, 10.421], [4.975, 0.35, 12.619], [0.75, 8.021, 7.877], [5.628, 1.435, 15.718], [0.718, 8.392, 11.111], [2.434, 0.303, 8.173], [6.465, 7.071, 11.372], [3.202, 4.726, 14.75], [2.423, 3.565, 11.088], [3.284, 4.372, 10.009], [5.025, 7.752, 8.698], [9.002, 6.321, 5.469], [5.799, 1.773, 10.383], [10.246, 2.674, 8.011], [9.066, 10.438, 10.972], [6.013, 2.256, 8.844], [10.02, 9.322, 11.754], [3.163, 4.462, 7.25], [10.156, 2.717, 9.744], [1.974, 4.456, 12.324], [6.504, 8.319, 12.428], [3.552, 1.296, 5.929], [1.809, 5.321, 6.948], [5.817, 5.481, 15.064], [9.44, 5.14, 6.497], [1.423, 5.681, 8.501], [2.34, 0.419, 6.563], [8.441, 4.703, 11.706], [8.935, 7.883, 5.829], [7.305, 10.165, 7.415], [1.405, 9.425, 10.071], [7.112, 3.99, 12.366], [4.047, 4.688, 8.642], [1.264, 8.144, 6.328], [5.156, 1.198, 7.947], [0.493, 4.634, 6.228], [6.101, 7.773, 9.909], [4.578, 1.241, 11.35], [9.728, 1.263, 10.322], [9.471, 5.82, 7.975], [0.996, 1.225, 6.158], [10.416, 8.448, 5.424], [1.8, 7.973, 12.218], [2.024, 6.709, 6.082], [6.22, 2.295, 5.819], [6.49, 9.203, 6.367], [7.465, 2.416, 8.135], [5.609, 8.139, 7.222], [0.031, 7.181, 10.212], [2.268, 9.375, 6.041], [1.188, 2.887, 10.288], [5.518, 10.246, 5.632], [4.476, 5.024, 25.662], [6.768, 10.032, 20.209], [6.96, 10.273, 23.895], [8.435, 3.273, 25.282], [9.338, 4.172, 18.134], [5.741, 8.482, 22.122], [9.578, 4.933, 12.849], [1.71, 3.27, 23.896], [4.478, 8.522, 25.659], [6.957, 3.274, 23.899], [9.682, 3.282, 23.694], [4.478, 1.523, 25.659], [8.381, 1.998, 21.686], [5.845, 5.024, 24.189], [4.435, 10.275, 23.702], [5.636, 1.553, 22.089], [3.773, 8.007, 14.456], [1.71, 6.77, 23.898], [2.035, 1.518, 25.709], [9.73, 1.525, 25.648], [0.11, 5.124, 19.427], [0.596, 5.02, 24.181], [3.306, 8.854, 21.302], [7.29, 8.524, 25.71], [2.035, 5.018, 25.711], [3.15, 0.884, 21.374], [2.653, 6.009, 20.952], [4.763, 3.597, 20.378], [2.999, 0.477, 17.947], [0.6, 8.519, 24.179], [4.431, 6.775, 23.704], [5.915, 5.184, 22.033], [9.262, 7.352, 20.57], [4.464, 10.207, 19.171], [6.678, 3.224, 21.452], [7.865, 7.73, 18.444], [9.587, 8.731, 18.972], [0.6, 1.519, 24.178], [7.29, 1.522, 25.709], [5.58, 7.556, 16.905], [3.293, 2.423, 18.233], [1.359, 10.222, 21.178], [2.079, 4.182, 18.499], [2.035, 8.521, 25.71], [1.074, 7.903, 19.447], [6.959, 6.773, 23.9], [1.712, 10.27, 23.893], [8.298, 0.916, 19.961], [0.439, 4.902, 22.116], [1.291, 6.818, 14.954], [9.728, 5.025, 25.655], [10.058, 3.229, 21.296], [9.73, 8.522, 25.65], [8.436, 6.771, 25.283], [4.43, 3.278, 23.704], [9.683, 6.774, 23.694], [7.288, 5.023, 25.712], [3.181, 3.269, 25.288], [8.436, 10.271, 25.28], [5.847, 1.522, 24.188], [9.686, 10.274, 23.694], [3.182, 10.269, 25.285], [9.882, 10.173, 14.917], [5.524, 3.545, 18.422], [0.822, 8.421, 22.054], [4.208, 7.1, 21.525], [3.182, 6.769, 25.288], [5.848, 8.523, 24.187], [4.91, 10.217, 21.341], [7.205, 4.829, 18.321], [0.696, 3.428, 17.362], [0.692, 6.612, 21.084], [0.959, 2.66, 14.606], [3.951, 8.778, 12.68], [6.806, 2.365, 19.62], [1.935, 6.137, 17.649], [9.303, 5.434, 16.527], [1.65, 3.296, 20.28], [2.785, 1.67, 14.57], [3.138, 2.955, 21.662], [5.234, 4.432, 13.351], [5.186, 6.215, 11.962], [5.446, 7.177, 19.895], [9.578, 2.48, 19.403], [3.792, 6.3, 16.094], [1.567, 0.067, 19.224], [7.36, 6.466, 20.656], [6.001, 2.359, 16.967], [8.047, 7.916, 14.993], [0.823, 4.866, 14.124], [8.048, 0.36, 12.125], [8.664, 10.385, 18.125], [5.048, 2.415, 14.521], [10.021, 1.316, 16.509], [8.296, 4.497, 21.029], [1.635, 0.53, 16.31], [2.4, 10.275, 13.707], [8.717, 2.719, 16.732], [7.795, 9.626, 13.854], [6.094, 9.059, 18.301], [7.501, 6.391, 16.35], [1.192, 8.922, 15.043], [9.812, 10.101, 20.476], [2.703, 8.568, 17.199], [0.144, 8.275, 17.214], [0.692, 1.58, 22.023], [4.28, 0.581, 16.156], [4.076, 4.824, 17.75]]}, "structure_after_r2SCAN": {"cell_angstrom": [10.5, 10.5, 31.0], "elements": "O Si O O Si Si O O O O O Si O Si O Si O O Si O O O O Si Si O Si O Si O Si O O O Si Si O O Si O O O Si O Si O Si Si Si O O O Si Si O O O Si O O O O O O O Si O O O O O O O O O Hf Hf O O O O O O O O Hf O O O O O O O Hf O O O O O O Hf Hf O O O O Hf O Hf Hf O O O Hf Hf O O O O Hf O O O Hf O Hf O O O Hf Hf Hf O Hf O Hf O Hf Hf Hf Hf O O Hf O Ce O O O O Ce Ce Ce O O O Ce O Ce O O Ce O O O Ce O O O O Ce Ce Ce Ce O O O O O O", "tags": "100000110010011000101101101111001010101110010001001100001110001000001010212211122222122112221212211112211111122111121221112122222222221111221111111111111111111111111111111111111111", "positions_angstrom": [[8.418, 9.603, 9.722], [5.124, 1.172, 6.31], [5.323, 3.706, 8.648], [8.865, 1.651, 6.012], [7.66, 2.62, 6.531], [10.136, 1.412, 6.982], [7.018, 0.002, 15.15], [3.611, 0.296, 10.46], [8.237, 4.099, 6.279], [4.528, 6.225, 8.654], [7.954, 6.135, 11.065], [8.641, 9.618, 8.139], [7.549, 8.554, 5.288], [1.909, 7.539, 17.445], [3.661, 2.477, 11.763], [0.167, 6.698, 8.674], [8.772, 8.165, 7.437], [3.753, 8.69, 9.114], [2.777, 9.919, 9.425], [9.89, 0.076, 7.861], [9.384, 3.912, 10.372], [5.122, 0.226, 12.433], [0.75, 8.021, 7.877], [5.926, 1.204, 15.282], [0.696, 8.386, 11.11], [2.434, 0.303, 8.173], [6.6, 7.015, 11.26], [3.587, 4.401, 14.453], [2.441, 3.516, 11.062], [3.313, 4.388, 10.035], [5.025, 7.752, 8.698], [9.002, 6.321, 5.469], [5.875, 1.781, 10.375], [10.246, 2.674, 8.011], [9.052, 10.497, 10.928], [6.013, 2.256, 8.844], [9.986, 9.339, 11.701], [3.163, 4.462, 7.25], [10.261, 2.707, 9.707], [1.874, 4.308, 12.294], [6.684, 8.231, 12.345], [3.552, 1.296, 5.929], [1.809, 5.321, 6.948], [6.083, 5.367, 14.749], [9.44, 5.14, 6.497], [1.423, 5.681, 8.501], [2.34, 0.419, 6.563], [8.589, 4.694, 11.628], [8.935, 7.883, 5.829], [7.305, 10.165, 7.415], [1.445, 9.417, 10.114], [7.265, 3.889, 12.124], [4.047, 4.688, 8.642], [1.264, 8.144, 6.328], [5.156, 1.198, 7.947], [0.493, 4.634, 6.228], [6.141, 7.809, 9.866], [4.65, 1.209, 11.274], [9.764, 1.283, 10.292], [9.471, 5.82, 7.975], [0.996, 1.225, 6.158], [10.416, 8.448, 5.424], [1.684, 7.941, 12.272], [2.024, 6.709, 6.082], [6.22, 2.295, 5.819], [6.49, 9.203, 6.367], [7.465, 2.416, 8.135], [5.609, 8.139, 7.222], [0.019, 7.194, 10.2], [2.268, 9.375, 6.041], [1.326, 2.749, 10.175], [5.518, 10.246, 5.632], [4.985, 4.659, 25.075], [7.241, 9.727, 19.598], [7.469, 9.907, 23.308], [8.944, 2.908, 24.694], [9.562, 3.936, 17.851], [6.235, 8.062, 21.474], [9.597, 4.934, 12.875], [2.219, 2.904, 23.309], [4.987, 8.156, 25.072], [7.466, 2.909, 23.312], [10.192, 2.916, 23.107], [4.987, 1.158, 25.072], [8.877, 1.716, 21.146], [6.354, 4.659, 23.602], [4.944, 9.91, 23.115], [6.128, 1.182, 21.468], [3.943, 7.849, 14.122], [2.219, 6.404, 23.311], [2.545, 1.152, 25.122], [10.239, 1.16, 25.061], [0.572, 4.875, 18.924], [1.106, 4.655, 23.594], [3.776, 8.515, 20.655], [7.799, 8.159, 25.123], [2.544, 4.652, 25.124], [3.635, 0.468, 20.708], [3.001, 5.695, 20.264], [5.243, 3.314, 19.943], [3.422, 0.269, 17.523], [1.109, 8.154, 23.592], [4.941, 6.41, 23.116], [6.534, 4.785, 21.528], [9.646, 7.035, 19.995], [4.99, 9.935, 18.529], [7.186, 2.915, 20.893], [8.173, 7.552, 17.895], [9.925, 8.441, 18.473], [1.109, 1.154, 23.591], [7.8, 1.157, 25.122], [5.958, 7.517, 16.406], [3.774, 2.22, 17.84], [1.788, 9.856, 20.601], [2.447, 4.059, 18.101], [2.545, 8.156, 25.122], [1.446, 7.732, 18.987], [7.468, 6.407, 23.312], [2.222, 9.905, 23.306], [8.734, 0.634, 19.468], [0.883, 4.57, 21.558], [1.622, 6.547, 14.702], [10.238, 4.66, 25.068], [10.578, 2.897, 20.756], [10.239, 8.156, 25.063], [8.945, 6.406, 24.696], [4.939, 2.913, 23.117], [10.192, 6.409, 23.107], [7.797, 4.657, 25.125], [3.69, 2.904, 24.701], [8.945, 9.906, 24.692], [6.356, 1.157, 23.601], [10.195, 9.908, 23.107], [3.692, 9.904, 24.698], [10.247, 10.018, 14.623], [5.811, 3.279, 17.968], [1.281, 8.081, 21.5], [4.516, 6.743, 20.982], [3.691, 6.404, 24.701], [6.357, 8.158, 23.6], [5.424, 9.844, 20.709], [7.508, 4.593, 17.748], [1.139, 3.312, 16.872], [1.041, 6.292, 20.55], [1.129, 2.405, 14.326], [4.21, 8.709, 12.411], [7.278, 2.088, 19.029], [2.329, 5.995, 17.227], [9.707, 5.195, 16.198], [2.079, 3.011, 19.808], [3.027, 1.605, 14.266], [3.619, 2.486, 21.115], [5.378, 4.275, 13.083], [5.306, 6.171, 11.777], [5.767, 6.484, 19.465], [10.1, 2.116, 18.814], [4.146, 6.185, 15.755], [1.91, -0.138, 18.664], [7.667, 6.285, 20.265], [6.352, 2.094, 16.525], [8.54, 7.703, 14.755], [0.808, 4.676, 14.243], [8.073, 0.403, 12.11], [9.0, 10.136, 17.591], [5.444, 2.202, 14.086], [10.512, 1.214, 16.295], [8.785, 4.157, 20.151], [2.023, 0.392, 15.923], [2.69, 10.181, 13.361], [9.109, 2.564, 16.315], [8.237, 9.395, 13.651], [6.727, 9.215, 17.407], [7.806, 6.121, 16.01], [1.488, 8.738, 14.605], [10.22, 9.797, 19.943], [3.068, 8.41, 16.735], [0.511, 8.086, 16.754], [1.208, 1.221, 21.44], [4.548, 0.406, 15.68], [4.443, 4.657, 17.342]]}, "run_times": ["melt and quench of 2 cells with the learned potential PET-MAD, 64 runs (180 atoms): 2,544 to 5,465 s each on 4 vCPUs (AMD EPYC, Intel Xeon).", "r²SCAN relaxation, 127 runs (180 atoms): 558 to 12,392 s each on 16 vCPUs (AMD EPYC, Intel Xeon).", "HSE06 single point, 4 runs (180 atoms): 775 to 987 s each on 16 vCPUs (AMD EPYC, Intel Xeon)."]}